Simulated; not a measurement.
{"formula": "InSnTe3", "space_group": "C2/m", "property": "relaxed structure and formation energy", "method": {"name": "r²SCAN+rVV10", "program": "dft", "known_error": "On layered crystals in our tests, it missed measured formation enthalpies by 0.08 eV per atom and volumes by 1.9% on average. Its competing phases and elements may have used any of our builds. Put on one zero, their energies agreed within 0.13 meV per atom in nine of ten, but about one magnetic run in fifty ended in another state."}, "notes": ["The values with spin–orbit coupling rest on a further run, with no atom moved. All the others leave it out.", "The hull is built from a list of measured and predicted phases of these elements, in the same method. Most of those were relaxed by a learned potential and then loosely by DFT, which in a few left the potential's cell as it was.", "The states at the Fermi level are averaged over about 0.1 eV.", "A label such as Te1 counts that element's sites, in the structure's order.", "The formation energy is relative to fcc In, grey Sn and trigonal Te."], "values": {"formation_energy_eV_per_atom": -0.255, "energy_above_hull_meV_per_atom": 74, "cohesive_energy_eV_per_atom": 2.98, "band_gap_eV": 0.0, "states_at_fermi_level_per_eV_per_atom": 0.27, "unenhanced_sommerfeld_coefficient_mJ_per_K2_per_mol_of_atoms": 0.64, "density_g_per_cm3": 6.29, "volume_Å3_per_atom": 32.56, "magnetic_order": "none", "formation_energy_with_spin_orbit_eV_per_atom": -0.253, "band_gap_with_spin_orbit_eV": 0.0, "states_at_fermi_level_with_spin_orbit_per_eV_per_atom": 0.29, "dimensions_of_bonding": 2, "is_polar": false, "nearest_neighbours_Å": {"In–Te": 2.89, "Sn–Te": 2.95}, "neighbours": {"In": "6 Te (5 at 2.89 to 3.00 and 1 at 3.47 Å)", "Sn": "6 Te at 2.95 to 3.24 Å [SnTe₆ octahedron, uneven bonds, angles 86 to 94°]", "Te1": "3 Sn (2 at 2.95 and 1 at 3.24 Å) and 1 In at 3.00 Å", "Te2": "3 In (2 at 2.89 and 1 at 3.47 Å) and 1 Sn at 2.97 Å", "Te3": "2 In at 2.96 Å and 2 Sn at 3.04 Å"}, "shortest_distances_of_other_pairs_Å": {"In–Sn": 3.99}, "lowest_mixture_of_other_formulas": [{"formula": "Sn3Te4", "space_group": "R-3m", "share_of_atoms": 0.467, "formation_energy_eV_per_atom": -0.252, "structure_is_from": "Alexandria"}, {"formula": "In2Te3", "space_group": "Cc", "share_of_atoms": 0.417, "formation_energy_eV_per_atom": -0.42, "structure_is_from": "our own calculations"}, {"formula": "In2Te5", "space_group": "I4/m", "share_of_atoms": 0.117, "formation_energy_eV_per_atom": -0.309, "structure_is_by_analogy": true}], "energy_above_that_mixture_meV_per_atom": 74}, "structure": {"cell": {"a": 14.084, "b": 4.138, "c": 12.654, "beta": 118}, "sites": [["In", "4i", 0.1629, 0, 0.3106], ["Sn", "4i", 0.1786, 0, 0.8271], ["Te", "4i", 0.1532, 0, 0.0689], ["Te", "4i", 0.1757, 0, 0.591], ["Te", "4i", 0.5005, 0, 0.2741]], "relaxed_in": "r²SCAN+rVV10", "before_relaxation": {"source": "a calculated one from the Alexandria database", "space_group": "C2/m", "cell": {"a": 14.447, "b": 4.16, "c": 13.152, "beta": 117.05}, "sites": [["In", "4i", 0.1478, 0, 0.2894], ["Sn", "4i", 0.1812, 0, 0.8203], ["Te", "4i", 0.1552, 0, 0.0677], ["Te", "4i", 0.1952, 0, 0.6029], ["Te", "4i", 0.4951, 0, 0.2797]]}}, "notes_on_the_results": {"notes": ["DFT reaches this structure both by itself and after a learned potential has taken the relaxation's first steps. No distortion of lower symmetry was looked for, except any that an order of spins or orbitals brings, so the crystal may be unstable against one.", "Through its 6 Te, In shares edges with 4 In and 3 Sn, and corners with 4 Sn. Through its 6 Te, Sn shares edges with 3 In and 4 Sn, and corners with 4 In.", "The strongest bonds, judged by their lengths, form layers, and the shortest contact between those is In–Te at 3.47 Å.", "Another structure of this formula, one built by analogy with a form of InSiTe₃, in space group P-31m, lies 9 meV per atom below the crystal. That structure has a formation energy of −0.263 eV per atom and 34.4 Å³ per atom, and is listed with 10 atoms in its primitive cell. On its own mesh of k-points, that structure's gap is 0.5 eV in r²SCAN+rVV10 (a full calculation, which looks between those k-points, may find it up to 1 eV narrower, or closed).", "No moments survive from a start with parallel spins.", "Its electrons could fill whole bands, but these overlap the next by at least 1.32 eV."]}, "run_times": {"relaxation_and_ground_state": ["The learned potential PET-MAD, first guess at the structure, which DFT may not use (10 atoms): 13 s on 4 vCPUs (AMD EPYC).", "r²SCAN+rVV10 single point, 3 runs (10 atoms): from 13 s (108 k-points, light settings) to 18 s (36 k-points, spin-polarised) on 4 vCPUs (AMD EPYC), summing to 47 s.", "r²SCAN+rVV10 single point (10 atoms, 108 k-points, spin-polarised, light settings): 9 s on 16 vCPUs (AMD EPYC).", "r²SCAN+rVV10 relaxation, 4 runs (10 atoms): from 13 s (54 k-points, 7 steps) to 49 s (135 k-points, 17 steps) on 16 vCPUs (AMD EPYC), summing to 2.0 min.", "r²SCAN+rVV10 single point with band energies (10 atoms, 160 k-points, bands at 232 k-points): 19 s on 16 vCPUs (AMD EPYC).", "r²SCAN+rVV10 single point with density of states (10 atoms, 81 k-points, 648-point k-mesh for the density of states): 12 s on 16 vCPUs (AMD EPYC).", "r²SCAN+rVV10+SOC single point with density of states (10 atoms, 81 k-points, 648-point k-mesh for the density of states): 45 s on 16 vCPUs (AMD EPYC).", "Together these used 59 vCPU-minutes."]}}